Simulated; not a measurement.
{"material": "amorphous SiO₂/largely crystalline HfO₂ with an oxide layer of 75% Sc and 25% In", "family": "dipole layers between amorphous silica and largely crystalline hafnia", "design": {"dopant": "Sc", "codopant": "In", "share": 25}, "added_cations_1e14_per_cm2": {"In": 1.81, "Sc": 5.44}, "method": "Learned potentials made this structure. NEP89 quenched the two films, and PET-MAD relaxed them, and then, with every mass set to 25 u, melted the middle of the stack at 5000 K, held it at 3200 K for 4.5 ps, cooled it to 1400 K in 9 ps and then to 100 K, and relaxed it. r²SCAN at 500 eV (PAW, Γ point, dipole correction) then relaxed it for up to 12 steps, towards 0.12 eV/Å. Atoms tagged 0 stayed where the potentials put them, and those tagged 2 moved as one body. The undoped stacks' and crystalline oxides' values were calculated beforehand in the DFT code, with the same PAW files. A threshold shift is the vacuum step of a blank, which is the same stack with a layer of HfO₂, less this stack's.", "check_against_measurements": "This method missed its check: for six elements, differences between mean shifts were 0.32 V off, where 0.25 was allowed and predicting no change gives 0.44. That supports a large change's direction, and not its size. The other quantities are unchecked. No measured shift was compared for In. Measured with Sc alone, in other stacks: −0.05 V for a whole film of its oxide, with fixed charge taken out (Adachi et al., ECS Transactions 11(4), 157, 2007).", "limits": "There is no silicon channel, gate metal or fixed charge, and the layer was put at the interface by hand. The potentials have no explicit long-range electrostatics. PET-MAD's energies favour large dipoles more than r²SCAN's do, so it probably exaggerates differences between layers. The slab's free faces can set its gap. The melt's height is fixed by an assumed volume for each oxide, which the added thickness mostly repeats.", "note": "This is one small glass. Its step scatters from glass to glass by 0.6 to 1.2 V, depending on the layer, so only the mean of many is a prediction. A state's shares are as the DFT code divides it among the atoms, and another division would give other shares.", "zero_of_the_shifts": "The blank only adds HfO₂ to HfO₂, which should shift nothing, yet its vacuum step lies 0.26 ± 0.05 V from that of the stack with no layer, for an unknown cause. So the zero of these shifts is unsure by about that much, and those from the blank were mostly more negative than the measured ones. This layer's mean shift is negative from the blank and positive from the stack with no layer, so the calculation doesn't show which way it moves a threshold.", "threshold_shift_of_all_cells_V": {"mean": -0.006, "standard_error": 0.071, "cells": 124, "mean_from_the_stack_with_no_layer": 0.261}, "r2SCAN": {"vacuum_step_hafnia_less_silica_eV": -1.913, "slab_gap_eV": 3.897, "highest_filled_state_shares": {"Si": 0.0, "O": 0.93, "Hf": 0.03, "Sc": 0.04, "In": 0.0}, "lowest_empty_state_shares": {"Si": 0.02, "O": 0.44, "Hf": 0.21, "Sc": 0.16, "In": 0.17}, "threshold_shift_V": 0.387, "largest_force_left_eV_per_angstrom": 1.141, "dopants": {"In": {"effective_coordination_number": 5.1, "oxygen_bond_angstrom": 2.138, "share_of_its_oxygens_on_Si": 0.55, "share_of_its_oxygens_on_Hf": 0.64}, "Sc": {"effective_coordination_number": 5.08, "oxygen_bond_angstrom": 2.09, "share_of_its_oxygens_on_Si": 0.46, "share_of_its_oxygens_on_Hf": 0.58}}, "Si_O_Si_bridges": 41, "oxygens_on_one_Si": 14, "O_O_bonds": 0}, "structure_from_the_learned_potentials": {"cell_angstrom": [10.5, 10.5, 29.0], "elements": "Si Si O O Si O Si O Si Si O O O O O O Si O O Si O O Si O O O O O Si O O O O Si O O Si Si O O Si O Si Si O O Si Si O O O O O O Si O O O O O O O Si O O Si O Si Si O O Si O O O Hf Hf O Hf Hf O Hf Hf O O O O O O Hf O O O O O O O O O Hf Hf O O O Hf Hf O O O Hf O O O O Hf O Hf O O Hf Hf O Hf Hf Hf Hf O O O O O Hf O Hf O O O O O Hf O O O Hf Sc O Sc In Sc O Sc O O Sc O O O In Sc O O O O O", "tags": "10101111000111100010000110110000000110011110001110101001110001100001000111221222111212212211122122212112111212222121112212112121112222112121112211111111111111111111", "positions_angstrom": [[0.216, 1.617, 12.751], [3.743, 7.962, 6.449], [9.766, 9.912, 15.341], [6.683, 7.696, 8.344], [7.944, 2.249, 13.914], [1.315, 7.782, 9.817], [1.966, 6.24, 13.265], [2.69, 5.585, 9.467], [7.82, 4.75, 7.502], [2.595, 2.684, 7.779], [5.491, 1.182, 6.616], [2.427, 7.708, 13.743], [6.161, 9.717, 10.579], [5.42, 7.984, 13.478], [7.541, 9.554, 13.42], [7.615, 5.301, 9.021], [2.109, 6.927, 8.759], [10.08, 1.79, 8.615], [6.259, 6.78, 10.756], [6.416, 6.373, 9.229], [4.412, 10.348, 8.578], [3.906, 3.559, 8.098], [4.159, 0.345, 7.041], [1.769, 5.312, 14.597], [3.115, 5.567, 12.348], [9.396, 4.462, 7.339], [4.739, 1.265, 11.174], [0.618, 6.393, 12.305], [6.806, 7.455, 6.732], [1.114, 6.364, 7.627], [6.284, 1.548, 9.112], [2.072, 2.208, 9.215], [2.573, 7.153, 5.597], [4.028, 4.717, 9.219], [5.128, 5.672, 8.566], [4.617, 4.27, 10.688], [0.048, 8.752, 9.589], [6.64, 1.864, 7.546], [7.368, 5.939, 6.477], [4.217, 3.225, 13.029], [10.002, 7.564, 12.305], [9.129, 1.497, 13.096], [0.618, 9.666, 14.501], [9.496, 8.738, 6.804], [3.752, 9.564, 6.149], [1.523, 3.654, 7.105], [5.045, 1.848, 12.656], [0.752, 1.311, 9.62], [5.645, 5.306, 13.184], [0.493, 5.216, 5.409], [8.498, 7.222, 12.703], [6.892, 3.44, 7.269], [8.645, 3.587, 14.595], [9.544, 8.254, 8.366], [1.056, 6.641, 6.035], [0.808, 2.966, 13.329], [9.812, 8.572, 11.025], [0.424, 1.54, 11.163], [3.296, 7.754, 8.014], [2.926, 1.389, 6.888], [8.011, 1.134, 7.149], [0.752, 10.197, 9.392], [4.432, 4.674, 12.25], [10.473, 7.84, 5.852], [5.292, 7.533, 6.117], [9.605, 1.288, 7.121], [10.063, 10.273, 6.739], [5.386, 0.407, 9.865], [0.107, 3.94, 6.401], [7.954, 8.522, 6.262], [10.096, 2.412, 6.013], [5.802, 6.59, 14.229], [5.316, 0.381, 18.067], [8.106, 9.134, 19.42], [1.517, 3.98, 21.774], [8.236, 0.479, 23.156], [3.421, 0.904, 15.739], [4.235, 7.485, 21.58], [2.99, 0.481, 23.165], [5.651, 2.231, 22.055], [1.943, 2.274, 15.934], [1.414, 9.222, 18.006], [1.208, 2.104, 18.031], [9.487, 3.983, 21.57], [7.832, 0.949, 18.286], [9.486, 0.482, 21.573], [4.286, 2.235, 23.532], [5.325, 9.204, 19.967], [4.236, 0.485, 21.578], [0.403, 5.731, 22.055], [2.724, 2.147, 19.584], [4.806, 2.182, 16.252], [7.424, 1.413, 15.234], [9.485, 7.482, 21.57], [1.516, 7.483, 21.775], [5.481, 7.506, 17.972], [9.534, 2.234, 23.53], [7.094, 9.232, 23.579], [7.093, 5.727, 23.584], [6.543, 9.294, 18.162], [5.651, 9.231, 22.057], [1.761, 9.536, 15.683], [10.338, 5.15, 16.673], [1.843, 2.232, 23.591], [9.376, 7.5, 19.453], [9.356, 0.406, 19.531], [2.824, 5.864, 19.558], [1.844, 9.232, 23.59], [0.179, 9.261, 19.886], [2.988, 7.482, 23.167], [6.765, 0.481, 21.764], [4.236, 3.989, 21.58], [1.516, 0.482, 21.777], [2.622, 0.51, 17.714], [0.403, 2.231, 22.059], [5.267, 2.296, 19.851], [6.387, 5.561, 18.155], [5.399, 5.722, 19.924], [9.535, 9.228, 23.53], [8.24, 7.478, 23.156], [8.649, 4.133, 16.571], [7.092, 2.229, 23.578], [3.94, 0.473, 19.503], [4.047, 7.492, 19.451], [0.402, 9.231, 22.058], [1.201, 5.894, 18.098], [6.766, 3.981, 21.765], [0.073, 7.707, 17.815], [4.728, 4.196, 17.868], [10.456, 8.42, 13.66], [6.762, 7.479, 21.772], [2.988, 3.981, 23.166], [9.534, 5.729, 23.527], [8.239, 3.979, 23.154], [0.171, 5.934, 19.797], [10.498, 0.235, 17.816], [4.285, 5.732, 23.542], [7.406, 9.402, 16.356], [1.842, 5.732, 23.586], [3.632, 3.974, 19.54], [2.822, 9.173, 19.482], [7.558, 3.796, 18.297], [4.287, 9.234, 23.536], [5.648, 5.729, 22.063], [0.759, 3.713, 15.076], [7.183, 6.832, 15.016], [8.806, 0.658, 16.48], [6.033, 9.989, 14.659], [8.462, 8.304, 14.593], [2.61, 7.449, 17.517], [6.762, 8.326, 11.83], [1.924, 4.003, 18.089], [9.867, 2.53, 16.791], [6.164, 2.286, 18.052], [4.437, 9.584, 15.915], [8.086, 6.498, 18.356], [4.606, 6.205, 15.344], [3.342, 7.868, 15.523], [4.801, 4.153, 15.758], [1.018, 0.354, 13.485], [0.069, 2.011, 19.762], [6.598, 4.609, 16.2], [4.523, 0.815, 13.843], [6.62, 2.266, 12.942]]}, "structure_after_r2SCAN": {"cell_angstrom": [10.5, 10.5, 29.0], "elements": "Si Si O O Si O Si O Si Si O O O O O O Si O O Si O O Si O O O O O Si O O O O Si O O Si Si O O Si O Si Si O O Si Si O O O O O O Si O O O O O O O Si O O Si O Si Si O O Si O O O Hf Hf O Hf Hf O Hf Hf O O O O O O Hf O O O O O O O O O Hf Hf O O O Hf Hf O O O Hf O O O O Hf O Hf O O Hf Hf O Hf Hf Hf Hf O O O O O Hf O Hf O O O O O Hf O O O Hf Sc O Sc In Sc O Sc O O Sc O O O In Sc O O O O O", "tags": "10101111000111100010000110110000000110011110001110101001110001100001000111221222111212212211122122212112111212222121112212112121112222112121112211111111111111111111", "positions_angstrom": [[-0.192, 1.977, 12.62], [3.743, 7.962, 6.449], [9.273, 10.173, 15.163], [6.683, 7.696, 8.344], [7.427, 2.484, 13.438], [1.309, 7.801, 9.813], [1.88, 6.3, 13.262], [2.686, 5.581, 9.455], [7.82, 4.75, 7.502], [2.595, 2.684, 7.779], [5.491, 1.182, 6.616], [2.342, 7.742, 13.749], [5.97, 9.847, 10.702], [5.472, 7.958, 13.576], [7.309, 9.689, 13.296], [7.615, 5.301, 9.021], [2.109, 6.927, 8.759], [10.08, 1.79, 8.615], [6.23, 6.792, 10.753], [6.416, 6.373, 9.229], [4.412, 10.348, 8.578], [3.906, 3.559, 8.098], [4.159, 0.345, 7.041], [1.976, 5.249, 14.544], [2.886, 5.718, 12.139], [9.396, 4.462, 7.339], [4.313, 1.358, 10.879], [0.385, 6.392, 12.565], [6.806, 7.455, 6.732], [1.114, 6.364, 7.627], [6.284, 1.548, 9.112], [2.072, 2.208, 9.215], [2.573, 7.153, 5.597], [4.028, 4.717, 9.219], [5.128, 5.672, 8.566], [4.577, 4.273, 10.69], [0.001, 8.729, 9.637], [6.64, 1.864, 7.546], [7.368, 5.939, 6.477], [3.755, 3.303, 12.88], [9.799, 7.582, 12.408], [8.704, 1.753, 12.723], [0.141, 9.983, 14.361], [9.496, 8.738, 6.804], [3.752, 9.564, 6.149], [1.523, 3.654, 7.105], [4.569, 1.937, 12.357], [0.724, 1.36, 9.651], [5.221, 5.312, 13.268], [0.493, 5.216, 5.409], [8.288, 7.276, 12.837], [6.892, 3.44, 7.269], [7.907, 3.917, 14.019], [9.544, 8.254, 8.366], [1.056, 6.641, 6.035], [0.211, 3.37, 13.239], [9.679, 8.416, 11.008], [0.349, 1.826, 11.122], [3.296, 7.754, 8.014], [2.926, 1.389, 6.888], [8.011, 1.134, 7.149], [0.637, 10.224, 9.6], [4.15, 4.743, 12.169], [10.473, 7.84, 5.852], [5.292, 7.533, 6.117], [9.605, 1.288, 7.121], [10.063, 10.273, 6.739], [5.266, 0.481, 9.836], [0.107, 3.94, 6.401], [7.954, 8.522, 6.262], [10.096, 2.412, 6.013], [5.599, 6.541, 14.3], [4.876, 0.747, 17.788], [7.348, 9.736, 19.057], [0.698, 4.376, 21.372], [7.417, 0.875, 22.754], [2.781, 1.025, 15.371], [3.416, 7.88, 21.178], [2.171, 0.877, 22.763], [4.832, 2.626, 21.653], [1.384, 2.482, 15.664], [0.689, 9.572, 17.696], [0.608, 2.436, 17.719], [8.668, 4.379, 21.168], [7.34, 1.679, 17.799], [8.667, 0.878, 21.171], [3.467, 2.63, 23.13], [4.554, 9.516, 19.574], [3.416, 0.881, 21.176], [-0.416, 6.127, 21.653], [2.04, 2.521, 19.182], [4.069, 2.342, 15.953], [6.921, 1.64, 14.759], [8.665, 7.878, 21.168], [0.697, 7.879, 21.373], [4.447, 7.925, 17.521], [8.715, 2.63, 23.128], [6.275, 9.628, 23.177], [6.274, 6.123, 23.182], [5.805, 9.456, 17.792], [4.831, 9.627, 21.655], [1.302, 9.807, 15.475], [9.715, 5.603, 16.106], [1.024, 2.627, 23.189], [8.519, 7.983, 19.055], [8.62, 0.892, 19.123], [1.948, 6.182, 19.244], [1.025, 9.628, 23.188], [-0.615, 9.653, 19.494], [2.169, 7.877, 22.765], [5.946, 0.877, 21.362], [3.417, 4.384, 21.178], [0.696, 0.877, 21.375], [2.057, 0.775, 17.4], [-0.416, 2.627, 21.657], [4.541, 2.721, 19.431], [5.562, 5.948, 17.64], [4.552, 6.091, 19.444], [8.716, 9.623, 23.128], [7.42, 7.873, 22.754], [7.906, 4.567, 15.936], [6.273, 2.624, 23.176], [3.356, 0.85, 19.072], [3.157, 7.815, 19.115], [-0.417, 9.626, 21.656], [0.352, 6.26, 17.738], [5.947, 4.377, 21.363], [-0.762, 8.107, 17.431], [3.957, 4.545, 17.433], [10.234, 8.62, 13.595], [5.943, 7.875, 21.37], [2.169, 4.377, 22.764], [8.715, 6.124, 23.125], [7.42, 4.374, 22.752], [-0.759, 6.332, 19.374], [9.879, 0.688, 17.468], [3.466, 6.128, 23.14], [6.893, 9.653, 16.068], [1.023, 6.128, 23.184], [2.914, 4.361, 19.136], [2.045, 9.543, 19.184], [6.922, 4.53, 17.823], [3.468, 9.63, 23.134], [4.829, 6.125, 21.661], [0.35, 4.061, 15.024], [6.987, 6.546, 15.19], [8.287, 1.129, 16.104], [5.664, 10.272, 14.37], [8.078, 8.505, 14.616], [1.783, 7.76, 17.251], [6.648, 8.376, 11.813], [1.138, 4.381, 17.609], [9.27, 2.999, 16.272], [5.535, 2.76, 17.513], [4.039, 9.88, 15.652], [6.947, 7.347, 18.075], [4.465, 6.351, 15.485], [3.084, 8.058, 15.58], [3.945, 4.242, 15.332], [0.581, 0.733, 13.438], [-0.615, 2.45, 19.412], [5.855, 4.219, 15.791], [4.067, 0.887, 13.501], [6.14, 2.376, 12.446]]}, "run_times": ["melt and quench of 2 cells with the learned potential PET-MAD, 64 runs (164 atoms): 2,433 to 5,319 s each on 4 vCPUs (AMD EPYC, Intel Xeon).", "r²SCAN relaxation, 126 runs (164 atoms): 102 to 1,076 s each on 16 vCPUs (AMD EPYC, Intel Xeon).", "HSE06 single point, 4 runs (164 atoms): 652 to 1,494 s each on 16 vCPUs (AMD EPYC, Intel Xeon)."]}